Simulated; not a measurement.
{"fragment": "cyclo[CH2CH2CHCHCH]", "formula": "C5H7", "face": "Mo(110)", "about": "Part of a network of reactions for the thermal atomic layer deposition of Mo on itself. The slab was cut from the crystal at rev-vdW-DF2's lattice (a = 3.149 Å), and is 6.7 Å thick, with its lowest 50% of atoms held. In rev-vdW-DF2's tests of this slab with Cl, CO and an adatom, a finer k-mesh than the energies' moved an energy of adsorption by up to 0.03 eV (1.5%), a wider cell (where the site was the same) by 0.02 eV (0.8%), and more held layers by 0.02 eV (0.9%), where the percentages are of those energies' mean size. ", "method": "Plane-wave PAW DFT. rev-vdW-DF2 made the structures and vibrations, from starts that learned potentials proposed, and r²SCAN+rVV10, optB88-vdW and RPBE are single points on those structures. optB88-vdW is close kin to rev-vdW-DF2, so their agreement shows little, and RPBE has no dispersion, so it binds large fragments too weakly. A star marks what is adsorbed. Each fragment is alone in its cell on a clean face, where a film that grows is crowded and rough. Energies are electronic, with no zero-point energy unless they say so. The slab is Mo64, with its lowest 32 atoms held, in a cell of 1.12 nm² by 25 Å, with a dipole correction. Its k-mesh is 2×2 shifted for structures and 3×3 for energies, which are extrapolated from a Gaussian smearing of 0.2 eV. Each energy had a search for lower electronic states. rev-vdW-DF2's also tested for a magnet, and the other methods have spin only where it found one. Free molecules and solids were relaxed in rev-vdW-DF2 too, in cells and meshes of their own, and each method has one cutoff for them and the slab. Atoms count as bonded within 1.22 times the sum of their covalent radii plus 0.1 Å, and hollows of different stacking aren't told apart. Wavenumbers are with the slab held still, so by the reduced mass the stretch of a bond to one of its atoms is too low, by up to about half where that atom is much the lighter.", "search": "The learned potential PET-MAD relaxed 112 starts, which were made by docking it at random sites. It then tried 96 changes to the lowest. Another learned potential relaxed 144 more starts. DFT relaxed 5 of the proposed structures.", "known_errors": ["Against 9 binding energies of H, O and small molecules on Ru, Rh and Ir, derived from measurements, the mean absolute error was 0.33 eV (29% of the mean size) in rev-vdW-DF2, 0.49 (43%) in r²SCAN+rVV10, 0.33 (29%) in optB88-vdW and 0.29 (25%) in RPBE. In rev-vdW-DF2, all of them were too strong. RPBE's error is mostly that of NH₃ and two alkanes, which it binds too weakly or not at all. In rev-vdW-DF2, 7 differences between them of over 0.2 eV (0.61 on average) were 25% off, and 100% had the right sign. So rev-vdW-DF2 missed our pass mark (0.2 eV and 25%, with differences under 50% off and 85% right in sign). Trends between faces are barely tested. No measured case had a halogen, a precursor or a large ligand, or was on Mo or a compound.", "A random 75 early fragments were searched again, about three times as hard and from another seed. In rev-vdW-DF2 that found a state over 0.1 eV lower (3% of a mean formation energy) in 6 of them, by at most 0.8 eV. The larger ones among them had had about 50 to 65 starts on PET-MAD, where later ones have 112."], "first_starts_that_became_something_else_on_PET-MAD": {"cyclo[CCH2CH2CHCH]* + H*": 6, "cyclo[CCCH2CH2CH]* + 2 H*": 3}, "formation_energy_eV": {"reaction": "5 CH4(g) → cyclo[CH2CH2CHCHCH]* + 6.5 H2(g)", "rev-vdW-DF2": 3.4, "r²SCAN+rVV10": 3.83, "optB88-vdW": 3.51, "RPBE": 5.26, "range": "1.86 eV, 46% of their mean size (0.43 eV without RPBE)", "signs": "agree"}, "in_rev-vdW-DF2": {"bonded": "C to 2 Mo (×3)", "bonds_to_the_slab_Å": {"C1–Mo(s)": [2.15, 2.55], "C3–Mo(s)": [2.31, 2.44], "C11–Mo(s)": [2.29, 2.65]}, "own_bonds_Å": {"C1–C3": 1.48, "C3–C5": 1.53, "C5–C8": 1.56, "C1–C11": 1.49, "C8–C11": 1.54}, "bader_charge_e": -0.88, "bader_charges_e": {"C1": -0.32, "C3": -0.31, "C5": 0.04, "C8": 0.04, "C11": -0.3}, "work_function_eV": {"clean": 4.84, "with_it": 4.25}, "d_band_centre_of_the_bonded_atoms_when_clean_eV": -0.21, "largest_move_of_a_slab_atom_Å": 0.1, "wavenumbers_cm-1": "51 109 123 191 216 334 353 548 646 676 739 784 807 871 878 919 935 955 1011 1043 1121 1133 1160 1182 1183 1267 1269 1411 1433 2717 2779 2827 2888 2897 2920 2936", "poses_and_their_eV_above_it_on_the_structures_mesh": [["C to 2 Mo (×3)", 0.0], ["C to 2 Mo (×2); C to 1 Mo (×2); H to 1 Mo", 0.01], ["C to 1 Mo (×2); C to 2 Mo; H to 1 Mo; C to 3 Mo", 0.12], ["C to 1 Mo (×2); C to 3 Mo; H to 1 Mo; C to 2 Mo", 0.12]], "structure_Å": "C1 0.00 0.00 1.95; H2 0.17 -1.05 2.29; C3 1.04 1.05 2.00; H4 2.08 0.67 2.19; C5 0.56 2.18 2.91; H6 0.80 3.19 2.51; H7 1.04 2.11 3.90; C8 -0.97 1.96 3.02; H9 -1.25 1.73 4.07; H10 -1.55 2.86 2.73; C11 -1.28 0.76 2.12; H12 -2.18 0.17 2.38; Mo(s) 0.67 -1.54 0.04; Mo(s) -0.26 1.03 0.09; Mo(s) 2.49 1.03 0.03; Mo(s) -2.95 1.07 0.08"}, "run_times": ["a search for a fragment's poses with the learned potential PET-MAD (76 atoms): 259 s on 16 vCPUs (AMD EPYC).", "relaxations with a learned potential, and not DFT (76 atoms): 25 s on one shared H100.", "rev-vdW-DF2 relaxation of a slab, 6 runs (64 to 76 atoms): 29 to 173 s each on 16 vCPUs (AMD EPYC).", "rev-vdW-DF2 single point on a slab, with a search for lower electronic states, 4 runs (64 to 76 atoms): 20 to 356 s each on 16 vCPUs (AMD EPYC).", "r²SCAN+rVV10 single point on a slab, with a search for lower electronic states, 2 runs (64 to 76 atoms): 166 to 225 s each on 16 vCPUs (AMD EPYC).", "optB88-vdW single point on a slab, with a search for lower electronic states, 2 runs (64 to 76 atoms): 41 to 56 s each on 16 vCPUs (AMD EPYC).", "RPBE single point on a slab, with a search for lower electronic states, 2 runs (64 to 76 atoms): 45 to 47 s each on 16 vCPUs (AMD EPYC).", "rev-vdW-DF2 force constants of an adsorbate by finite differences in the DFT code, 2 runs (76 atoms): 520 to 535 s each on 16 vCPUs (AMD EPYC)."]}